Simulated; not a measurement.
{"formula": "Sr2PdAl3", "space_group": "P6_3/mmc", "property": "optical response and colour of a metal", "method": {"name": "r²SCAN", "program": "dft", "known_error": "In our tests on 21 metals, its reflectance near 633 nm missed the measured one by 4 percentage points in the median, but by 19 to 28 in copper, TiN and AuAl₂, and in an earlier test by 38 in VN."}, "notes": ["The spectrum is that of independent particles, without local fields or spin–orbit coupling. The free electrons' damping isn't calculated, but taken as 0.1 eV. The transitions between bands are smeared by 0.1 eV, and their lifetimes, which would smooth peaks and dips, are left out.", "A reflectance is a flat surface's at normal incidence, and the colour is that of its mirror reflection in daylight. They and ε are means over polarisations. The film is free-standing and has that mean ε, and the sunlight is AM1.5G. The sphere is far smaller than the wavelength, and a value for a range is a mean over photon energy. The dip is the lowest clear local minimum from 390 to 750 nm, and its place is only rough.", "The lowest plasmon is taken as the first energy at which ε₁ rises through zero with an ε₂ under 2, or under 5 if that zero is sharp. The strongest peak of energy loss can lie far higher. Over 8 eV ε₁ often grazes zero, so the plasmon can be many eV wide, and another zero could have counted. Its energy hasn't been tested against measurement."], "values": {"unscreened_plasma_energy_of_free_electrons_eV": 3.64, "least_unscreened_plasma_energy_over_polarisations_eV": 3.09, "polarisation_of_plasmon_and_onset": "across c", "lowest_plasmon_eV": 12.49, "interband_onset_eV": null, "reflectance_percent": {"450 nm": 56, "550 nm": 50, "633 nm": 50, "650 nm": 50}, "permittivity_at_633_nm": {"ε1": -1.4, "ε2": 16}, "dip_in_reflectance": {"wavelength_nm": 630, "reflectance_percent": 50}, "interband_ε2": {"0.5 eV": 64, "0.75 eV": 33, "1 eV": 23, "1.25 eV": 22, "1.5 eV": 22, "2 eV": 15, "3 eV": 11, "5 eV": 6.4}, "plasmonic_quality_−ε1/ε2_at_633_nm": 0.09, "colour_CIELAB": {"L*": 76, "a*": 2, "b*": -5, "C*": 5}, "sunlight_absorbed_by_an_opaque_piece_percent": 43, "daylight_through_a_10_nm_film_percent": 30, "width_of_hyperbolic_range_eV": 0.0, "absorption_of_a_small_sphere_in_water_um2_per_um3": {"400 to 700 nm": 18, "700 to 1350 nm": 7.1}, "mean_interband_ε2_from_800_to_2500_nm": 30}, "structure": {"cell": {"a": 5.883, "c": 9.021}, "sites": [["Sr", "4f", "1/3", "2/3", 0.055], ["Pd", "2a", 0, 0, 0], ["Al", "6h", 0.8448, 0.6896, 0.25]], "relaxed_in": "r²SCAN", "starting_structure": "a calculated one from the Alexandria database"}, "ground_state": {"method": "r²SCAN", "program": "dft", "energy_above_hull_meV_per_atom": 61, "magnetic_order": "none"}, "notes_on_the_results": {"notes": ["The free electrons' plasma energy is 3.64 eV (3.9 across c and 3.1 along c). The plasmon is given for light polarised across c, where the crystal conducts best. That polarisation's ε₁ first rises through zero at 0.94 eV, but with an ε₂ of 24 that is too damped to count as a plasmon. The lowest zero that is sharp, or has little loss, is the plasmon at 12.49 eV.", "For light polarised across c, the ε₂ of the transitions between bands is already over 1 at 0.3 eV, the lowest energy that is looked at, so no onset is given. A clear window, in which it stays under 1 just above the plasmon, is looked for only where the plasmon lies under 5 eV.", "At 633 nm, by axis, ε is −3.9 + 19i across c and 3.6 + 8.8i along c. Depending on the polarisation, it reflects 57% across c and 35% along c, a contrast of 23 points by the unrounded values.", "The absorption of a small sphere of it in water has no strong, clear peak between 0.5 and 5 eV, but rises to 80 μm² per μm³ by 5 eV. The sphere's plasmon needs ε₁ near −3.5 and a small ε₂.", "From 1.66 eV to 2.80 eV, ε₁ is negative for one polarisation and positive for another, and that is the widest of several such stretches. But to count as hyperbolic it has to be larger in size than ε₂ in both, and no such range is 0.05 eV wide. Within that stretch it comes nearest at 2.68 eV, where ε is −5.5 + 11i across c and 13 + 25i along c."]}, "run_times": {"this_property": ["r²SCAN single point with independent-particle optics (12 atoms, 320 k-points, 157 bands, k·p interpolation between the k-points): 1.7 min on 4 vCPUs (Intel Xeon)."]}}